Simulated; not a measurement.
{"formula": "YB", "space_group": "Cmcm", "property": "orbital make-up of the electronic states", "method": {"name": "r²SCAN+rVV10, with Löwdin's projections of the states", "program": "our DFT code", "known_error": "In our tests on 61 crystals, our DFT code and VASP agreed within 0.05 eV on a centre and 1 point on a share nine times in ten, but another choice of orbitals often changes a share by 10 to 60% of itself, and typically moves a centre by 0.1 eV, or by 0.3 for an early metal's d and 0.7 for a metal's p."}, "notes": ["Our DFT code projects the states on free atoms' orbitals, made orthogonal by Löwdin's method, and our own script averages over energy, so counts and shares are approximate.", "A shell's centre is the mean energy of the middle 80% of its filled states, over all its element's atoms, and its marks are the means around their 10% and 90% points. Its count includes its share of the bonds, so a formally empty shell has one too.", "Energies are from the Fermi level, and states are counted down to −17 eV. A shell may have gaps between its marks, so its centre is a mean and needn't be a level. Weight in a distant band can pull a mark far out, and the centre too.", "Densities of states are of both spins, and are converged to about 5%, except beside narrow peaks and in dips. Those at the Fermi level are averaged over about 0.1 eV, so beside a steep edge they take in its tail.", "The rest of the states lies in shells that aren't named, such as most elements' outer s, or in no orbital, as between the atoms. Most metals' empty p shells aren't projected on, so their neighbours' counts and shares take in part of that weight.", "The d shell of Y is wide enough to take in part of the neighbours' states, so its weight in the filled states and at the Fermi level can be too high."], "values": {"filled_shells": {"Y 4d": {"electrons_per_atom": 2.0, "centre_eV": -1.85, "lower_mark_eV": -6.4, "upper_mark_eV": -0.2}, "B 2p": {"electrons_per_atom": 2.5, "centre_eV": -3.39, "lower_mark_eV": -7.5, "upper_mark_eV": -1.0}}, "states_at_the_fermi_level_per_eV_per_atom": 0.61, "mean_states_per_eV_per_atom_in_ranges_from_the_fermi_level": {"−1.5 to 0 eV": 0.56, "−0.3 to 0 eV": 0.62, "0 to 0.3 eV": 0.61, "0 to 1.5 eV": 0.64}, "shares_at_the_fermi_level_percent": {"Y 4d": 72, "B 2p": 19, "the rest": 9}, "states_at_the_fermi_level_per_eV_per_atom_of_its_element": {"Y 4d": 0.88, "B 2p": 0.23}}, "structure": {"cell": {"a": 3.553, "b": 12.916, "c": 3.187}, "sites": [["Y", "4c", 0, 0.1254, 0.25], ["B", "4c", 0, 0.477, 0.25]], "relaxed_in": "r²SCAN+rVV10", "starting_structure": "a calculated one from the Alexandria database"}, "ground_state": {"method": "r²SCAN+rVV10", "program": "our DFT code", "energy_above_hull_meV_per_atom": 28, "magnetic_order": "none"}, "notes_on_the_results": {"notes": ["Within 1.5 eV of the Fermi level the density of states, per eV and atom and averaged over about 0.1 eV, is highest (0.87) at −1.30 eV. It stays above half of that from −1.68 to −0.98 eV. Within 1.5 eV of the Fermi level it is lowest (0.27) at −0.75 eV."]}, "run_times": {"this_property": ["Our DFT code, r²SCAN+rVV10 single point with density of states (4 atoms, 1,100 k-points, 7,581-point k-mesh for the density of states): 9 s on 16 vCPUs (AMD EPYC)."]}}